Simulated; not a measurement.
{"formula": "Hf6CoTe2", "space_group": "P-62m", "property": "electron–phonon coupling and superconductivity", "method": {"name": "An attempt at harmonic phonons and their coupling to the electrons by linear response in r²SCAN, without spin–orbit coupling, and then at the isotropic Eliashberg equations, with an assumed μ* of 0.13, the conventional value (arXiv:cond-mat/9604124), which we take at the phonons' root mean square energy", "program": "dft", "known_error": "In our tests on 39 superconductors it gave 0.3 to 5.5 times the measured transition temperature, and typically 1.3 times, on 20 its λ was typically 1.5 times the value inferred from experiment, and a few metals that hardly superconduct, or don't, got transitions of up to 12 K."}, "notes": ["The DFT code relaxed the crystal again in r²SCAN, where its volume is the same. Linear response gave its harmonic phonons and their coupling to the electrons, on a mesh that stands for a supercell 14 Å wide. The electrons' smearing of 0.4 eV, with which the phonons were calculated, can hide a weak charge-density wave. For the sums over the Fermi surface, the phonons and their coupling were interpolated onto a much denser mesh."], "caution": "Some of these results are doubtful; see the notes after them.", "values": {"electron_phonon_coupling_lambda": null, "superconducting_temperature_K": null}, "structure": {"cell": {"a": 7.68, "c": 3.576}, "sites": [["Hf", "3f", 0.4014, 0, 0], ["Hf", "3g", 0.7626, 0, 0.5], ["Co", "1a", 0, 0, 0], ["Te", "2d", "1/3", "2/3", 0.5]], "relaxed_in": "r²SCAN", "starting_structure": "a calculated one from the Alexandria database"}, "ground_state": {"method": "r²SCAN", "program": "dft", "energy_above_hull_meV_per_atom": 6, "magnetic_order": "antiferromagnetic", "kind_of_order_is_decided_in_this_method": false}, "notes_on_the_results": {"notes": ["No value is given. The ground state has moments, which a run in PBEsol didn't keep, and this calculation is of the crystal without them.", "The run's numbers follow all the same. They may be far off.", "Coupling: λ = 0.43, with 0.49 states per eV per atom at r²SCAN's Fermi level. The phonons that couple have a logarithmic mean of 11.8 meV and a root mean square of 14.3 meV, so λ⟨ω²⟩ = 88 meV². That product goes inversely as the mass of the atoms that move, so it weighs light atoms most, and compares the strength of scattering only between crystals of like masses. The highest phonon is 28.9 meV.", "Phonons under 11.6 meV give half of λ. By wavevector, the 41% of the zone that couples most strongly gives half. The three lowest of the 27 branches give 34%. By the atoms that move, Hf gives 0.31, Co gives 0.05 and Te gives 0.06.", "Transition: the isotropic Eliashberg equations give 0.36 K with an assumed repulsion of μ* = 0.13 at the phonons' root mean square energy, 0.75 K with 0.10 and 0.14 K with 0.16. McMillan's formula gives 0.41 K, and Allen and Dynes's 0.42 K.", "The anisotropic equations, which let the gap vary over the Fermi surface as it can in a clean crystal, and follow the density of states away from the Fermi level, give 0.64 K. At a quarter of that temperature, the middle 90% of the states at the Fermi level have gaps of 0.034 to 0.122 meV, a spread of 118% of their mean. With a transition under 1 K, that spread is unsure, and isn't among the values.", "The coupling makes the electrons 1 + λ = 1.43 times as heavy, and with that their heat capacity over the temperature is γ = 14.92 mJ/(mol K²) per formula unit. The bands alone give a plasma energy of E = 3.4 eV and a Fermi speed of v = 0.42 × 10⁶ m/s, in the mean over directions. Without defects, the London penetration depth is then ħc√(1 + λ)/E = 70 nm. Mitrović's fit gives a superconducting gap of Δ = 0.0541 meV for the isotropic transition, and so a coherence length of ħv/(πΔ(1 + λ)) = 1140 nm.", "With an eighth of the points on the mesh for the Fermi surface, λ comes out 2% lower, and the transition within 0.1 K. The full mesh's density of states is within 3% of the converged one. The phonons' own mesh wasn't refined.", "The remaining notes are on the crystal's structure and ground state.", "The magnetic order is undecided, since the lowest states are too close to rank with confidence. DFT often gives a metal weak moments that the real one lacks, so this one's may not be real."]}, "run_times": {"this_property": ["r²SCAN single point, 2 runs (9 atoms): 10 s (63 k-points) and 55 s (686 k-points) on 4 vCPUs (Intel Xeon).", "r²SCAN relaxation (9 atoms, 275 k-points, 2 steps): 27 s on 4 vCPUs (Intel Xeon).", "r²SCAN DFPT electron–phonon coupling with its ground state, Boltzmann resistivity and Eliashberg equations (9 atoms, 128 k-points, 16-point q-mesh, 3,456-point fine k- and q-mesh): 14 min on 60 vCPUs (Intel Xeon).", "Together these used 14 vCPU-hours."]}}